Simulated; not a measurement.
{"formula": "La4ZnGeO", "space_group": "Cmcm", "property": "orbital make-up of the electronic states", "method": {"name": "r²SCAN, with Löwdin's projections of the states", "program": "our DFT code", "known_error": "In our tests on 61 crystals, our DFT code and VASP agreed within 0.05 eV on a centre and 1 point on a share nine times in ten, but another choice of orbitals often changes a share by 10 to 60% of itself, and typically moves a centre by 0.1 eV, or by 0.3 for an early metal's d and 0.7 for a metal's p."}, "notes": ["Our DFT code projects the states on free atoms' orbitals, made orthogonal by Löwdin's method, and our own script averages over energy, so counts and shares are approximate.", "A shell's centre is the mean energy of the middle 80% of its filled states, over all its element's atoms, and its marks are the means around their 10% and 90% points. Its count includes its share of the bonds, so a formally empty shell has one too.", "What a shell has below the lowest energy that is counted, as in the 2s bands of N, O and F, is left out, so its count can be short.", "In our tests against measurement (in arXiv:1505.05245 and arXiv:2007.11150), r²SCAN put the d states of Zn and Cd 1.6 to 3.2 eV too high.", "Energies are from the Fermi level, and states are counted down to −12 eV, or −17 for Zn 3d and Ge 4s. A shell may have gaps between its marks, so its centre is a mean and needn't be a level. Weight in a distant band can pull a mark far out, and the centre too.", "Densities of states are of both spins, and are converged to about 5%, except beside narrow peaks and in dips. Those at the Fermi level are averaged over about 0.1 eV, so beside a steep edge they take in its tail.", "The rest of the states lies in shells that aren't named, such as most elements' outer s, or in no orbital, as between the atoms. Most metals' empty p shells aren't projected on, so their neighbours' counts and shares take in part of that weight.", "The d shell of La is wide enough to take in part of the neighbours' states, so its weight in the filled states and at the Fermi level can be too high.", "The f shell of La is empty in the free atom, so its count is mixed in from other states, and its weight in the filled states and at the Fermi level depends much on the projection."], "values": {"filled_shells": {"La 5d": {"electrons_per_atom": 2.1, "centre_eV": -1.76, "lower_mark_eV": -5.8, "upper_mark_eV": -0.3}, "La 4f": {"electrons_per_atom": 0.2, "centre_eV": -2.0, "lower_mark_eV": -5.6, "upper_mark_eV": -0.2}, "Zn 3d": {"electrons_per_atom": 9.9, "centre_eV": -7.06, "lower_mark_eV": -7.1, "upper_mark_eV": -7.0}, "Ge 4s": {"electrons_per_atom": 1.4, "centre_eV": -7.87, "lower_mark_eV": -8.1, "upper_mark_eV": -7.5}, "Ge 4p": {"electrons_per_atom": 3.1, "centre_eV": -1.73, "lower_mark_eV": -2.5, "upper_mark_eV": -0.8}, "O 2p": {"electrons_per_atom": 4.7, "centre_eV": -5.42, "lower_mark_eV": -6.2, "upper_mark_eV": -4.3}}, "states_at_the_fermi_level_per_eV_per_atom": 0.81, "mean_states_per_eV_per_atom_in_ranges_from_the_fermi_level": {"−1.5 to 0 eV": 0.71, "−0.3 to 0 eV": 0.55, "0 to 0.3 eV": 0.96, "0 to 1.5 eV": 1.44}, "shares_at_the_fermi_level_percent": {"La 5d": 76, "La 4f": 10, "Ge 4p": 3, "the rest": 11}, "states_at_the_fermi_level_per_eV_per_atom_of_its_element": {"La 5d": 1.07, "La 4f": 0.14, "Zn 3d": 0.015, "Ge 4s": 0.01, "Ge 4p": 0.17, "O 2p": 0.028}}, "structure": {"cell": {"a": 6.87, "b": 16.163, "c": 6.87}, "sites": [["La", "4c", 0, 0.0717, 0.25], ["La", "4c", 0, 0.4312, 0.25], ["La", "8d", 0.25, 0.25, 0], ["Zn", "4c", 0, 0.6192, 0.25], ["Ge", "4c", 0, 0.8856, 0.25], ["O", "4c", 0, 0.2529, 0.25]], "relaxed_in": "r²SCAN", "starting_structure": "a calculated one from the Alexandria database"}, "ground_state": {"method": "r²SCAN", "program": "our DFT code", "energy_above_hull_meV_per_atom": 85, "magnetic_order": "none"}, "notes_on_the_results": {"notes": ["Within 1.5 eV of the Fermi level the density of states, per eV and atom and averaged over about 0.1 eV, is highest (5.38) at the upper end of that range. Within 1.5 eV of the Fermi level it is lowest (0.42) at −0.30 eV."]}, "run_times": {"this_property": ["Our DFT code, r²SCAN single point with density of states (14 atoms, 180 k-points, 1,210-point k-mesh for the density of states): 1.8 min on 16 vCPUs (Intel Xeon)."]}}